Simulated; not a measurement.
{"property": "the formation energy and dipole of a step, from a vicinal face", "crystal": "fcc Cu", "terrace": "(110)", "step": "the step along [1-10]", "vicinal_face": "(5 5 -1)", "PBEsol_sizes_ang": {"terraces' width": 8.92, "step's period": 2.52, "step's height": 1.26}, "series": ["The step along [1-10] on Cu(110), by the terraces' width", "The step along [1-10] between (110) terraces, on the (5 5 -1) faces of fcc crystals, by the crystal"], "method": "Plane-wave PAW DFT in VASP 6.6.1, in r²SCAN+rVV10, PBEsol, RPBE and LDA, with the dataset Cu (made for PBE), a cutoff of 400 eV and 0.3 eV of first-order Methfessel–Paxton smearing, from which the energies are extrapolated to none. In rVV10, b is 11.95. PBEsol relaxed the atoms, keeping their symmetry, until no force passed 0.005 eV/Å, with rough real-space projectors and 39 k-points in the whole zone. Each method's energy is a single point on that structure, stretched to the method's own bulk lattice, on 180 k-points in PBEsol and as dense a mesh in the others. Each slab's energy includes a small correction for the truncation of its Ewald sum. The runs have no spin. There is no spin–orbit, zero-point or thermal term. No reconstruction was tried, though some real faces and edges have one.", "definitions": "A vicinal face is a regular staircase of terraces and steps, each one layer high. The step's energy is the face's energy less that of its terraces, for each period or length of step, so it includes the steps' interaction at this spacing. The terraces' part is read from a straight line through the energies of relaxed flat slabs of 6 to 21 layers, whose single points have 1188 k-points, at as many Cu atoms for the area projected on the terrace. That fit, and the mean that gives the terrace's work function, weight the thicker slabs more. The dipole is the fall in the work function from the flat terrace's, times the face's area for each period of step and the vacuum's permittivity, and is positive with its positive end outward. Each slab was cut from the bulk crystal with a centre of inversion, so that its two faces are alike, and no atom is held. Lengths are in Å, and atoms are listed from the outermost in. Neighbours are those within 3.03 Å as cut. An atom's move and the mean change in its distances to them are from the slab as cut. Its d centre is the mean energy of its filled d states, relative to the Fermi level.", "known_errors": "This method missed our check against 13 measured step energies, some of which are free energies at high temperature. r²SCAN+rVV10's median error was 17% (PBEsol 11%, LDA 14%, RPBE 41%), within our mark of 20%, but only 61% of clearly different pairs came in the right order, where we asked for 80%. Its eight values on Cu, Ag, Pt and Pb were all within 20%, and two on TiN(100) within 31%. On Nb(110) it was five times the measured value, whose surface probably held oxygen. Its dipoles were 28% under the measured one on Cu(111), and 76% under on Pt(111). In PBEsol tests, steps' energies on Cu(111), Cu(100), Ru(0001), Mo(110) and Ir(111) stayed within ±1.5% in slabs 16 to 24 Å thick. Al's were up to 17% higher at 18 Å than at 24 Å with a denser k-mesh and wider smearing, and their dipoles were up to 3.5 times as large, or of the other sign. From 24 to 36 Å, four of Al's then stayed within ±3%, though their dipoles still moved by 10 to 28%. One on Ir(110) varied by ±9% from 18 to 30 Å, one on Pb(100) by ±10% from 18 to 24 Å, and one on Pb(111) by ±13% from 18 to 36 Å. On wide terraces of Cu and Ag, a k-mesh 1.7 times as dense each way moved them by 1 to 3%. Relaxing in each method moved those on Cu, Ru, Mo and TiN(100) by at most 0.5%. None of 13 steps found a lower structure when shaken in a cell twice as long.", "step_energy_meV_per_period": {"r²SCAN+rVV10": 18, "PBEsol": 8, "RPBE": 0, "LDA": 9}, "step_energy_meV_per_ang": {"r²SCAN+rVV10": 7.2, "PBEsol": 3.1, "RPBE": 0.1, "LDA": 3.7}, "agreement": "Its sign is too close to tell in at least one method, which is within 10 meV of zero.", "changes_in_PBEsol's_energy_per_period_in_numerical_checks": {"a slab about 13 Å thick in place of 18": "-3 meV", "a k-mesh about 1.25 times as coarse each way": "-4 meV", "the two flat slabs of the nearest thicknesses in place of the line through all": "-1 meV"}, "vicinal_face's_surface_energy_J_per_m2": {"r²SCAN+rVV10": 2.081, "PBEsol": 1.876, "RPBE": 1.288, "LDA": 2.062}, "vicinal_face's_work_function_eV": {"r²SCAN+rVV10": 4.49, "PBEsol": 4.52, "RPBE": 4.21, "LDA": 4.78}, "step_dipole_debye_per_period": {"r²SCAN+rVV10": -0.017, "PBEsol": -0.016, "RPBE": -0.015, "LDA": -0.014}, "change_in_PBEsol's_dipole_on_the_thinner_slab": "-0.012 debye", "in_PBEsol": {"missing_neighbours_per_period_beyond_the_terraces'": 0.0, "estimate_from_the_terrace's_energy_and_square_roots_of_neighbour_counts_meV_per_period": -21, "fall_in_the_step's_energy_by_relaxation_meV_per_period": 3, "slab": {"face": "(5 5 -1)", "atoms": {"Cu": 36}, "thickness_in_the_terrace's_layers": 14.4, "cell_ang": [[2.524, 0.0, 0.0], [1.262, 9.013, 0.0], [0.0, 0.0, 29.5]], "upper_face's_atoms_that_lack_neighbours": ["Cu at 2.52 7.79 23.36; 7 neighbours; moved by +0.00 +0.02 -0.13; bonds -1.9%; d centre -2.43 eV", "Cu at 2.52 4.24 22.90; 7 neighbours; moved by +0.00 +0.00 -0.10; bonds -1.8%; d centre -2.40 eV", "Cu at 2.52 0.72 22.49; 9 neighbours; moved by +0.00 +0.01 -0.01; bonds -0.7%; d centre -2.57 eV", "Cu at 1.26 6.16 22.02; 11 neighbours; moved by +0.00 -0.02 +0.02; bonds -0.4%; d centre -2.83 eV", "Cu at 1.26 2.63 21.53; 11 neighbours; moved by +0.00 -0.02 +0.03; bonds -0.4%; d centre -2.83 eV"]}}, "terrace's_surface_energy_J_per_m2": {"r²SCAN+rVV10": 2.089, "PBEsol": 1.889, "RPBE": 1.301, "LDA": 2.076}, "terrace's_work_function_eV": {"r²SCAN+rVV10": 4.46, "PBEsol": 4.49, "RPBE": 4.19, "LDA": 4.75}, "bulk_lattices_ang": {"r²SCAN+rVV10": {"a": 3.571}, "PBEsol": {"a": 3.57}, "RPBE": {"a": 3.677}, "LDA": {"a": 3.528}}, "doubts": ["Some of these results are doubtful; see the notes after them."], "notes_on_the_results": {"doubts": ["The thinner slab moves PBEsol's dipole of -0.016 debye by 0.012, so the dipoles are only rough."]}, "run_times": ["r²SCAN+rVV10 fit of a bulk lattice, in VASP (1 atoms): 269 s on 16 vCPUs (AMD EPYC).", "PBEsol fit of a bulk lattice, in VASP (1 atoms): 50 s on 16 vCPUs (AMD EPYC).", "RPBE fit of a bulk lattice, in VASP (1 atoms): 55 s on 16 vCPUs (AMD EPYC).", "LDA fit of a bulk lattice, in VASP (1 atoms): 34 s on 16 vCPUs (AMD EPYC).", "PBEsol relaxation of a slab, in VASP (36 atoms): 462 s on 32 vCPUs (AMD EPYC).", "r²SCAN+rVV10 single point of a slab, in VASP (36 atoms): 2,112 s on 32 vCPUs (AMD EPYC).", "PBEsol relaxation of a slab, in VASP, 17 runs (6 to 26 atoms): 163 to 4,644 s each on 16 vCPUs (AMD EPYC, Intel Xeon).", "r²SCAN+rVV10 single point of a slab, in VASP, 16 runs (6 to 21 atoms): 449 to 6,223 s each on 16 vCPUs (AMD EPYC, Intel Xeon).", "PBEsol single point of a slab, in VASP, 2 runs (36 atoms): 620 to 744 s each on 32 vCPUs (AMD EPYC).", "PBEsol single point of a slab, in VASP, 17 runs (6 to 26 atoms): 169 to 3,478 s each on 16 vCPUs (AMD EPYC, Intel Xeon).", "RPBE single point of a slab, in VASP (36 atoms): 659 s on 32 vCPUs (Intel Xeon).", "RPBE single point of a slab, in VASP, 16 runs (6 to 21 atoms): 142 to 3,280 s each on 16 vCPUs (AMD EPYC, Intel Xeon).", "LDA single point of a slab, in VASP (36 atoms): 897 s on 32 vCPUs (AMD EPYC).", "LDA single point of a slab, in VASP, 16 runs (6 to 21 atoms): 107 to 4,640 s each on 16 vCPUs (AMD EPYC, Intel Xeon)."]}